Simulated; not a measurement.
{"property": "capture of carriers at a defect's level", "host": "4H-SiC", "formula": "SiC", "space_group": "P6_3mc", "defect": "vanadium (V, which isn't a vacancy) on a site of Si next to an interstitial F", "symbol": "V_Si–F_i", "level": "(+1/0)", "lies_on": "the quasi-cubic site of Si", "method": "Every value is calculated by DFT, and not measured, in our plane-wave PAW DFT code. Each is under its method's name: the screened hybrid HSE06; DD-r²SCAN, which is r²SCAN with a share of 1/ε∞ = 0.151 of unscreened exact exchange; the middle-range hybrid HISS; or plain r²SCAN, whose gap is too narrow. The cell has 160 sites, on r²SCAN's lattice, with a shifted 2×2×2 k-mesh and smooth cutoffs centred on 510 eV (HSE06 and HISS) and 570 eV (DD-r²SCAN and r²SCAN). Each charge's start came from a search of many sites, shapes and spins in r²SCAN and HSE06, on an earlier build. HSE06 relaxed those starts. To find two states that a downhill path joins, one charge's structure is then given the other charge and relaxed. Each method relaxed both states at those spins, and followed each along the line through the minima, with closed shells kept unpolarised. Lower electronic states were searched for at both minima's structures, and not at the other points. The points take a looser SCF tolerance than the default, which moved a test's energy by under 0.2 meV. Where the carrier leaves its orbital on the defect, the difference of the two curves is extended as a straight line. Levels have Kumagai and Oba's correction (Phys. Rev. B 89, 195205), and count from that method's own band edges. The ions beyond the cell are added, as a second vibration that a point charge displaces, to the relaxation energies, Huang–Rhys factors, light, barriers and cross-sections. Cross-sections follow Alkauskas, Yan and Van de Walle (Phys. Rev. B 90, 075202), on each method's anharmonic curves. All take HSE06's electron–phonon coupling with the bands within 26 meV of the edge, uncorrected for the cell's charge, and a point charge's Sommerfeld factor at HSE06's harmonic mean mass. That analysis is by our own code. There is no spin–orbit coupling, dispersion term, vibrational entropy or narrowing of the gap by vibrations.", "lab_check": {"result": "This kind missed most of the marks that were set before it was compared with measurements. Only its levels passed. The figures are HSE06's, mostly for Si, Ge and GaN, and no gate oxide or silicon nitride was checked.", "levels": "Passed in HSE06 and DD-r²SCAN, and missed in the other two. 55 of 57 were found, and missed by 0.13 eV on average (10% of the gap), and by up to 0.67. DD-r²SCAN's missed by 0.13, HISS's by 0.18 and r²SCAN's by 0.28. Differences within a host missed by 0.14 eV, which is 90% of their mean size, though those over 0.2 eV had the right sign in 93% of pairs. The only three in oxides (Ga₂O₃ and ZnO) were all about 0.4 eV too shallow (34 to 71% of their depth). HSE06's gaps of GaN and AlN are 8% too narrow, and the other hybrids' 5 to 16% too wide. Oxides' gaps may be further off.", "relaxation_energies": "Missed. 20 were too large by 0.17 eV on average (53% of the measured mean), as an offset and not a factor, and the other hybrids' were larger still. In GaN about 0.07 eV of that comes from how the measured ones are defined. Changes within a host were good to 28%, and those over 0.1 eV had the right sign in 96% of pairs. Ten phonon energies were 37% too low, largely as they leave out the ions beyond the cell.", "light": "Missed. All 16 energies were too low, by 0.45 eV on average (17%; DD-r²SCAN's missed by 12% and HISS's by 11%) and by up to 1.3 in ZnO, though changes over 0.2 eV within a host all had the right sign. Ten widths in GaN were within 11% on average, but their order was unreliable.", "cross_sections": "Missed badly. 30 of 44 got a value. The 16 that release under three times their relaxation energy were off by a median factor of 10, and by up to 10⁵. The other 14 were off by a median factor of about 6,000, and by up to 10¹⁰ or more, nearly all too low, as were all 7 at attractive centres.", "barriers": "Missed. The cross-sections' own had a value for only 11, which missed by 0.02 eV on average, or as much as their size. Of the 16 classical barriers on the curves, 8 were under 0.1 eV, and the rest were 0.12 to 2.3 eV. So a high barrier or a small cross-section here doesn't show that the real capture is slow."}, "known_error": "A random sample, of 69 levels of 25 defects, was repeated in HSE06 in a cell about twice as large, at one k-point. In gaps over 2 eV the levels moved by 0.3% of the gap on average, the relaxation energies by 1.5% of their mean and the barriers by 5% of theirs. In narrower gaps those were 1.3%, 7% and 27%, the last mostly in a few cases. Cross-sections typically moved under twofold, but at worst by over 10⁵ (in Ge). By the later, fuller set of those repeats, about one in nine distances between the minima, and one in seven Huang–Rhys factors, moved by 10% or more. Searching 26 crossings in all coordinates changed their barriers by about 20% of their mean, and lowered 5 by over 0.1 eV. In a small cell, VASP's HSE06 repeated 172 sums of the two relaxation energies to 0.3% of their mean in the wider gaps, and to 0.5% in the narrower. In one more it ended in another electronic state, and was 55% higher. A barrier that rests on an extended curve is rough. Searching 61 defects again, with three times the random moves, found a lower state at 7 of their 183 stable charges (4%).", "definitions": "Q is the mass-weighted distance along the straight line from the higher charge's minimum (x = 0) to the lower's (x = 1). A charge's relaxation energy is its energy at the other's structure above its own minimum. Its phonon energy is from the cell's curvature along Q about that minimum, and its Huang–Rhys factor counts the phonons in its relaxation. A barrier on the curves is the least classical energy at which the two states meet, with the carrier at its band's edge. Tunnelling or a crossing off the line can make a real activation energy far lower, and a repulsive centre's field adds to it. Marcus's is (released − λ)²/4λ, for the mean relaxation energy λ, where the two are within twofold. A capture is inverted if it releases more than the final charge's relaxation energy. Light's energies are vertical ones, between the level and that band's edge. They're given where they lie in the gap and both charges keep the carrier on the defect, and don't show that it glows. A width is at half height, for a Gaussian. It takes one vibration along the line for all those in the cell, and so is narrower than they would give wherever soft and stiff ones both take part. A cross-section is for direct capture by many phonons alone, into one final structure, and is the coefficient over √(3kT/m), with the density-of-states mass. It leaves out capture through excited or hydrogen-like states, other vibrations, Auger capture and light, so a real one can be far larger. The carrier is taken to be in its band, though many oxides trap holes by themselves. A host's atom between the sites, with an empty site beside it, has sometimes just swung aside by about 1 Å, with its bonds whole. A small v is a vacancy.", "notes_with_values_in_HSE06_unless_they_name_another_method": ["Some of these results are doubtful; see the notes after them."], "band_gap_eV": {"HSE06": 3.14, "DD-r²SCAN": 3.5, "HISS": 3.68, "r²SCAN": 2.61}, "level_above_valence_band_eV": {"HSE06": 2.61, "DD-r²SCAN": 2.81, "HISS": 2.86, "r²SCAN": 2.22}, "distance_between_the_minima_u½Å": {"HSE06": 0.72, "DD-r²SCAN": 0.74, "HISS": 0.88, "r²SCAN": 0.65}, "longest_move_of_an_atom_Å": {"HSE06": 0.06, "DD-r²SCAN": 0.06, "HISS": 0.13, "r²SCAN": 0.06}, "part_of_each_relaxation_energy_from_ions_beyond_the_cell_eV": 0.09, "states": [{"charge": 1, "net_spin_μB": 1, "structure_in_HSE06": "One F lies 0.93 Å from a 4-fold site of Si, with 1 C at 1.43 Å and 1 V at 1.85 Å. One V lies 0.94 Å from a 4-fold site of Si, with 1 F at 1.85 Å, 4 C at 1.91 to 2.14 Å and 3 Si at 2.52 to 2.57 Å. Those two atoms are 1.85 Å apart.", "relaxation_energy_eV": {"HSE06": 0.36, "DD-r²SCAN": 0.36, "HISS": 0.4, "r²SCAN": 0.32}, "phonon_energy_meV": {"HSE06": 65, "DD-r²SCAN": 64, "HISS": 58, "r²SCAN": 67}, "Huang_Rhys_factor": {"HSE06": 4.8, "DD-r²SCAN": 5.0, "HISS": 6.2, "r²SCAN": 4.1}}, {"charge": 0, "net_spin_μB": 0, "structure_in_HSE06": "One F lies 0.95 Å from a 4-fold site of Si, with 1 C at 1.43 Å and 1 V at 1.86 Å. One V lies 0.92 Å from a 4-fold site of Si, with 1 F at 1.86 Å, 4 C at 1.93 to 2.21 Å and 3 Si at 2.49 to 2.58 Å. Those two atoms are 1.86 Å apart.", "relaxation_energy_eV": {"HSE06": 0.36, "DD-r²SCAN": 0.36, "HISS": 0.42, "r²SCAN": 0.3}, "phonon_energy_meV": {"HSE06": 66, "DD-r²SCAN": 66, "HISS": 60, "r²SCAN": 66}, "Huang_Rhys_factor": {"HSE06": 4.8, "DD-r²SCAN": 4.9, "HISS": 6.2, "r²SCAN": 3.9}}], "electron_capture": {"reaction": "V_Si–F_i(+1) + e⁻ → V_Si–F_i(0)", "centre": "attractive", "energy_released_eV": {"HSE06": 0.53, "DD-r²SCAN": 0.7, "HISS": 0.82, "r²SCAN": 0.39}, "barrier_on_the_curves_eV": {"HSE06": 0.02, "DD-r²SCAN": 0.08, "r²SCAN": 0.01}, "Marcus's_barrier_eV": {"HSE06": 0.02, "DD-r²SCAN": 0.08, "HISS": 0.1, "r²SCAN": 0.01}, "emitted_light_eV": {"HSE06": 0.17, "DD-r²SCAN": 0.33, "HISS": 0.4, "r²SCAN": 0.09}, "absorbed_light_that_frees_the_carrier_eV": {"HSE06": 0.89, "DD-r²SCAN": 1.06, "HISS": 1.22, "r²SCAN": 0.7}, "direct_multiphonon_cross_section_at_300_K_cm²": {"HSE06": 1.2e-14, "DD-r²SCAN": 5.2e-15, "HISS": 4.4e-15, "r²SCAN": 1.3e-14}, "its_range_among_the_hybrids_in_decades": 0.4, "in_HSE06": {"coupling_eV_per_u½Å": 0.04, "coupling_taken_at": "V_Si–F_i(0)", "Sommerfeld_factor_at_300_K": 9.5, "coefficient_at_300_K_cm³_per_s": 2.3e-07, "cross_section_cm²": {"150 K": 2.3e-14, "450 K": 8.2e-15}, "its_activation_energy_near_300_K_eV": -0.02}}, "hole_capture": {"reaction": "V_Si–F_i(0) + h⁺ → V_Si–F_i(+1)", "centre": "neutral", "energy_released_eV": {"HSE06": 2.61, "DD-r²SCAN": 2.81, "HISS": 2.86, "r²SCAN": 2.22}, "barrier_on_the_curves_eV": {"HSE06": "over 2.5", "DD-r²SCAN": "over 2.5", "HISS": "over 2.5", "r²SCAN": "over 2.5"}, "Marcus's_barrier_eV": {"HSE06": "over 2.5", "DD-r²SCAN": "over 2.5", "HISS": "over 2.5", "r²SCAN": "over 2.5"}, "emitted_light_eV": {"HSE06": 2.25, "DD-r²SCAN": 2.44, "HISS": 2.46, "r²SCAN": 1.91}, "its_width_at_0_K_eV": {"HSE06": 0.39, "DD-r²SCAN": 0.4, "HISS": 0.39, "r²SCAN": 0.38}, "absorbed_light_that_frees_the_carrier_eV": {"HSE06": 2.97, "DD-r²SCAN": 3.17, "HISS": 3.28, "r²SCAN": 2.52}, "doubts_on_the_cross_section": "In HSE06 the capture releases over three times its relaxation energy, where one vibration gives far too little, and other routes usually take over. The coupling along the line is very weak, as it is where symmetry forbids it, so other vibrations, or a band just past the edge, may carry the capture.", "direct_multiphonon_cross_section_at_300_K_cm²": {"HSE06": "under 1e-24", "DD-r²SCAN": "under 1e-24", "HISS": "under 1e-24", "r²SCAN": "under 1e-24"}, "in_HSE06": {"coupling_eV_per_u½Å": 0.0015, "coupling_taken_at": "V_Si–F_i(0)", "Sommerfeld_factor_at_300_K": 1.0}}, "agreement_between_methods": {"the_level_lies": {"in the gap's upper half": "HSE06, DD-r²SCAN, HISS and r²SCAN"}, "the_lower_barrier_on_the_curves_is": {"the electron's": "HSE06, DD-r²SCAN, HISS and r²SCAN"}, "the_electron's_capture_is": {"inverted": "HSE06, DD-r²SCAN, HISS and r²SCAN"}, "the_hole's_capture_is": {"inverted": "HSE06, DD-r²SCAN, HISS and r²SCAN"}, "range_of_λ_among_the_hybrids_as_percent_of_its_mean": 13}, "atoms_in_HSE06": {"orbital_that_takes_the_carrier": "By Löwdin's projections at x = 0.5 and one k-point, which can make like atoms differ, it has 72% on V1 (mostly d), and 2% on the half of the atoms that is furthest from the defect.", "bonds_and_near_distances_that_change_most_Å_from_+1_to_0": ["C4–V1 1.992 → 2.068", "C5–V1 2.139 → 2.211", "Si4–C5 1.960 → 1.899", "Si2–V1 2.540 → 2.495", "Si3–C5 1.967 → 1.922", "Si1–V1 2.522 → 2.490"], "columns": "atom | place at x = 0, in Å from the defect's middle | move to x = 1, in Å | moments at x = 0 and 1, in μB | Bader charges likewise", "nearest_atoms": ["F1 | 0.02 -0.14 0.91 | -0.01 -0.06 0.01 | 0.02 0.00 | -0.73 -0.72", "V1 | -0.02 0.14 -0.91 | 0.01 0.04 0.02 | 0.89 0.00 | 1.67 1.49", "C1 | 0.00 0.11 2.32 | 0.00 0.00 -0.01 | 0.00 0.00 | -1.55 -1.56", "C2 | -1.68 1.07 -0.71 | -0.04 0.01 0.00 | -0.02 0.00 | -2.49 -2.60", "C3 | 1.67 1.07 -0.72 | 0.04 0.01 0.00 | 0.00 0.00 | -2.53 -2.62", "C4 | 0.00 -1.85 -0.77 | 0.00 -0.04 -0.02 | 0.01 0.00 | -2.55 -2.67", "C5 | 0.00 0.10 -3.05 | 0.00 -0.03 -0.05 | 0.03 0.00 | -2.72 -2.81", "Si1 | -1.66 1.06 -2.59 | 0.04 -0.01 0.02 | 0.01 0.00 | 2.83 2.82", "Si2 | 1.66 1.06 -2.58 | -0.04 -0.01 0.01 | 0.01 0.00 | 2.84 2.83", "Si3 | -0.01 -1.81 -2.59 | 0.00 0.04 0.01 | 0.02 0.00 | 2.87 2.89", "Si4 | 0.00 0.11 -5.01 | 0.00 0.00 0.01 | 0.00 0.00 | 2.84 2.86"]}, "curves_in_HSE06": {"columns": "x | Q in u½Å | the cell's energy in eV above its own minimum, of V_Si–F_i(+1) | of V_Si–F_i(0). Brackets mark a point that the curve leaves out, as one charge's electrons are changing their state there or before it, and a dash one that wasn't obtained.", "points": ["-3.17 | -2.29 | 2.613 | –", "-2.35 | -1.70 | 1.413 | –", "-1.52 | -1.10 | 0.593 | (1.527)", "-0.73 | -0.52 | 0.137 | 0.779", "0.00 | 0.00 | 0.000 | 0.271", "0.25 | 0.18 | 0.017 | 0.153", "0.50 | 0.36 | 0.067 | 0.069", "0.75 | 0.54 | 0.150 | 0.017", "1.00 | 0.72 | 0.267 | 0.000", "1.71 | 1.24 | 0.785 | 0.142", "2.47 | 1.78 | 1.621 | 0.602", "3.23 | 2.34 | 2.774 | 1.400", "4.04 | 2.92 | 4.305 | 2.599"]}, "host_crystal": {"primitive_cell_Å": ["3.0779 0.0000 0.0000", "-1.5390 2.6655 0.0000", "0.0000 0.0000 10.0772"], "supercell_matrix": [[0, 4, 0], [2, -1, -1], [-5, -2, 0]], "nearest_image_Å": 12.3, "means_over_directions_in_r²SCAN": {"optical_permittivity": 6.64, "static_permittivity": 10.0, "mean_longitudinal_optical_phonon_meV": 121}, "masses_of_one_band_and_valley_in_HSE06": {"electron": {"density_of_states": 0.35, "harmonic_mean": 0.34}, "hole": {"density_of_states": 1.6, "harmonic_mean": 0.68}}}, "notes_on_the_results": {"notes_with_values_in_HSE06_unless_they_name_another_method": ["This V_Si–F_i(0) lies 1.51 eV above the lowest that was found at that charge, which lies on the hexagonal site of Si. The level between the two charges' lowest states, which needs a change of site, is at 1.10 eV from the valence band's edge.", "At its own structure V_Si–F_i(0) has a lower electronic state than the one whose values are given: by 0.89 eV in HSE06 (net spin 2 μB), 1.00 eV in DD-r²SCAN (net spin 2 μB), 1.09 eV in HISS (net spin 2 μB) and 0.74 eV in r²SCAN (net spin 2 μB).", "At the other charge's structure V_Si–F_i(0) has a lower electronic state than the one whose values are given: by 1.00 eV in HSE06 (net spin 2 μB), 1.12 eV in DD-r²SCAN (net spin 2 μB), 1.19 eV in HISS (net spin 2 μB) and 0.85 eV in r²SCAN (net spin 2 μB)."]}, "run_times": ["HSE06 relaxation and search for lower electronic states in our DFT code, 4 runs (161 atoms): 31 to 51 s each on one H100.", "HSE06 in our DFT code: both charges' relaxations, the points of both curves, and the searches for lower electronic states (161 atoms): 350 s on one H100.", "HSE06 relaxation of the perfect supercell, and band edges in the primitive cell, in our DFT code (160 atoms): 17 s on one H200.", "HSE06 electron–phonon couplings with the band edges in our DFT code (161 atoms): 72 s on one H100.", "DD-r²SCAN in our DFT code: both charges' relaxations, the points of both curves, and the searches for lower electronic states (161 atoms): 415 s on one H100.", "DD-r²SCAN relaxation of the perfect supercell, and band edges in the primitive cell, in our DFT code (160 atoms): 17 s on one H200.", "HISS in our DFT code: both charges' relaxations, the points of both curves, and the searches for lower electronic states (161 atoms): 408 s on one H100.", "HISS relaxation of the perfect supercell, and band edges in the primitive cell, in our DFT code (160 atoms): 24 s on one H200.", "r²SCAN in our DFT code: both charges' relaxations, the points of both curves, and the searches for lower electronic states (161 atoms): 1,883 s on 32 vCPUs (AMD EPYC 9755).", "r²SCAN relaxation of the perfect supercell, and band edges in the primitive cell, in our DFT code (160 atoms): 28 s on 32 vCPUs (AMD EPYC)."]}